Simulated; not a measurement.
{"film": "amorphous InGaZnO₄ (cooled at 3 K/ps)", "defect": "an oxygen vacancy", "method": "Plane-wave PAW DFT in VASP 6.6.1, with the potentials In_d, Ga_d_GW, Zn, O and H, at 450 eV, in a periodic amorphous cell of about 72 metal atoms, made self-consistent at the one k-point (¼, ¼, ¼). Each run begins with a rough one in PBEsol, which in a charged cell gives a BRMIX warning, as it starts from neutral atoms. Every run is a single point at a structure that r²SCAN relaxed in our DFT code, in a cell that a learned potential had quenched. A defect's structure is a minimum from a search about one site. It needn't be the lowest there, nor its charge the stable one. The cell has one defect for about 100 O, and a uniform background cancels any charge. Its O are matched to the perfect film's by the least movement, which also names any vacant site, and a distance from the defect is from the nearest of that site and its H. r²SCAN and LAK are meta-GGAs, and HSE06 is a screened hybrid. A quadrupole coupling, as NMR sees it, is C_Q = eQV_zz/h, where V_zz is the largest principal value in size of the electric field gradient at the nucleus, with the atoms at rest and no spin. η is that tensor's asymmetry, from 0 to 1, and near 1 the sign of C_Q means little. Q is 2.85783 for ²H, −25.58 for ¹⁷O, 772 for ¹¹⁵In, 107 for ⁷¹Ga and 122 for ⁶⁷Zn, in mb (Pyykkö, Mol. Phys. 116, 1328, 2018), the last good to 8%. The cores are frozen, so their polarisation is left out. The atoms described are any H, any hydroxyl's O, the nearest metal to any H on metal and, where electrons are trapped, the nearby metal or pair of metals whose spheres gain most s electrons in r²SCAN. Beside an H, those must also match the metals that hold the electrons in our DFT code. If that leaves no O or no metal, the most changed one is added, which is that within 4 Å whose 1s level the defect moves most, up or down. In, Ga and Zn count as bonded to O within 2.65, 2.35 and 2.5 Å, and to H within 2.45, 2.2 and 2.25, and H to O within 1.3.", "film's_making": "The film is modelled by 8 cubic, periodic and stoichiometric cells of 168 atoms, with no surface and no hydrogen of their own. A learned potential cooled each from a melt, at 3 K/ps from 1,900 to 700 K, at no pressure. r²SCAN relaxed the cells to zero pressure, though a cube keeps a shear stress of about 1 GPa, and aged them: it put a vacancy (neutral, and +2) or a proton at each O, or a hydride beside each metal atom, relaxed, undid that and relaxed again, and kept any form that was over 0.04 eV lower with no O–O or metal–metal bond. A wider search can still find lower ones. A sputtered or ALD film isn't made so, and its structure may differ.", "known_errors": "Against PySCF's r²SCAN with all electrons in 11 small molecules, the gradients at In, Ga and Zn were on average 10 to 12% too small with the usual potentials, and 2 to 4% with semicore ones, which free the next s and p shells. With either they were about 4% too small at O, and 3% too large at H. In four cells of amorphous InGaZnO₄, semicore potentials raised In's by 10%, Ga's by 9% and Zn's by 4%. No value here is corrected for that. In five defects' cells with the usual potentials, a cutoff of 600 eV or four k-points moved an element's in r²SCAN by under 1% on average. No larger cell was tried, and no second code has repeated a film.", "lab_check": "Against seven measured couplings of Zn, Ga and O in crystalline oxides and hydroxides, r²SCAN's median miss was 20%, which misses our bar of 15%, LAK's 20% and HSE06's 18%. r²SCAN's were 20 to 26% too small at three Ga, 43% at the one Zn, and up to 17% too large at three O. With semicore potentials, which we tried afterwards, its median miss was 18%. We found none at In or H, or in a film.", "series": "Quadrupole couplings: oxygen vacancies in amorphous InGaZnO₄ (cooled at 3 K/ps)", "cell": {"name": "cell 7, site 114", "atoms_with_no_defect": "In24 Ga24 Zn24 O96", "side_Å": 12.9, "film's_density_g/cm³": 5.88}, "charge": "+2", "metals_about_the_vacant_site_in_the_perfect_film": "In3Zn", "atoms_within_4_Å_of_the_defect_or_described_below,_by_their_numbers_in_this_cell,_xyz_in_Å": "the vacant site: 0.00 0.00 0.00; In 4: 1.92 -0.44 -1.05; O 153: 0.43 0.54 -2.19; In 19: -0.59 0.78 2.12; O 101: -1.69 1.63 0.58; O 135: 1.23 -2.15 0.21; In 16: -1.07 1.92 -1.43; Zn 51: -0.68 -2.53 0.54; O 126: -1.33 -1.34 2.02; O 82: 2.45 1.53 -0.26; O 132: 1.28 -0.24 2.73; O 154: 0.91 2.26 1.86; Ga 36: 2.42 1.10 1.63; O 115: -3.07 -0.64 -0.49; O 130: 3.20 -0.59 1.02; Ga 43: 2.11 -1.88 1.92; O 124: -1.60 -3.07 -1.03; Zn 57: -3.23 -1.15 1.34; O 163: 1.90 -2.18 -2.30; O 119: 0.02 3.68 -1.35", "nuclei": [{"nucleus": "¹⁷O of atom 101", "is": "the most changed O within 4 Å", "neighbours_(and_how_many_O_each_metal_has)": "Ga at 1.91 Å (5 O), In at 2.07 Å (5 O), In at 2.12 Å (5 O)", "from_the_defect_Å": 2.42, "in_the_perfect_film": "Ga at 1.83 Å (5 O), In at 2.10 Å (6 O), In at 2.15 Å (5 O)", "moved_from_there_Å": 0.25, "in_the_perfect_film_in_r²SCAN": {"C_Q_MHz": 4.6, "η": 0.25}, "C_Q_MHz": {"r²SCAN": 6.36, "LAK": 6.0, "HSE06": 6.58}, "η": {"r²SCAN": 0.11, "LAK": 0.16, "HSE06": 0.08}}, {"nucleus": "¹¹⁵In of atom 19", "is": "the most changed metal within 4 Å", "neighbours": "O at 2.02, 2.07, 2.12, 2.22 and 2.25 Å; nearest metal Ga at 3.07 Å", "from_the_defect_Å": 2.33, "in_the_perfect_film": "O at 2.07, 2.10, 2.14, 2.17, 2.27 and 2.30 Å; nearest metal Ga at 3.03 Å", "moved_from_there_Å": 0.16, "in_the_perfect_film_in_r²SCAN": {"C_Q_MHz": -152, "η": 0.46}, "C_Q_MHz": {"r²SCAN": 94, "LAK": 92, "HSE06": 101}, "η": {"r²SCAN": 0.69, "LAK": 0.69, "HSE06": 0.66}}], "other_atoms_within_4_Å": {"columns": "the atom (and its neighbours), its distance from the defect in Å, C_Q in MHz in the perfect film in r²SCAN, the same here in r²SCAN, LAK and HSE06, and η here in r²SCAN", "rows": ["In 4 (6 O, was 7 O) 2.24 -128 148 146 157 0.54", "O 153 (In2Ga) 2.29 4.15 5.93 5.51 6.21 0.40", "O 135 (InGa2Zn) 2.49 2.91 -1.38 -1.42 -1.36 0.63", "In 16 (5 O) 2.62 94 159 156 165 0.89", "Zn 51 (4 O) 2.68 -23.7 -18.7 -18.8 -19.5 0.88", "O 126 (InGaZn2) 2.77 -2.94 2.31 2.16 2.42 0.70", "O 82 (In2GaZn) 2.90 -1.87 2.13 2.04 2.15 0.26", "O 132 (InGa3) 3.02 2.71 2.84 2.73 2.90 0.50", "O 154 (InGa2) 3.06 5.59 5.82 5.48 6.03 0.68", "Ga 36 (5 O) 3.11 19.5 20.3 20.3 20.9 0.16", "O 115 (InGaZn) 3.18 4.38 4.34 3.98 4.53 0.33", "O 130 (InGa2Zn) 3.41 -2.65 2.20 2.11 2.24 0.92", "Ga 43 (5 O) 3.42 -14.8 21.9 22.1 22.6 0.92", "O 124 (GaZn2) 3.61 5.23 5.11 4.73 5.28 0.43", "Zn 57 (4 O) 3.68 16.9 17.4 17.7 17.7 0.89", "O 163 (InGa3) 3.70 -2.83 -2.76 -2.59 -2.91 0.15", "O 119 (InZn3) 3.92 -2.11 -1.99 -1.85 -2.14 0.39"]}, "run_times": ["r²SCAN ground state, with core levels and field gradients, in VASP, 2 runs (167 to 168 atoms): 874 to 1,044 s each on 16 vCPUs (AMD EPYC, Intel Xeon).", "LAK ground state, with core levels and field gradients, in VASP (167 atoms): 857 s on 16 vCPUs (Intel Xeon).", "HSE06 ground state, with core levels and field gradients, in VASP (167 atoms): 2,721 s on 16 vCPUs (Intel Xeon)."]}